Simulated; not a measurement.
{"formula": "Li8TaNb7O24", "space_group": "R3", "property": "a calculation that gave no result", "of": {"calculation": "band gap's change with temperature"}, "method": {"name": "the non-adiabatic theory of Allen, Heine and Cardona, with r²SCAN's electrons and harmonic phonons from displaced atoms in a supercell", "program": "VASP 6.6.1, and our DFT code for the ground state and the response to a field"}, "notes": ["The remaining notes are on the crystal's structure and ground state.", "In a wide-gap oxide of Ti, V, Nb, Ta, Mo or W, the gap in r²SCAN is typically 0 to 15% below the measured edge of absorption, by our tests."], "structure": {"cell": {"a": 10.274, "c": 13.874}, "sites": [["Li", "3a", 0, 0, 0], ["Li", "3a", 0, 0, 0.4978], ["Li", "9b", 0.0001, 0.4999, 0.4984], ["Li", "9b", 0.1666, 0.8326, 0.3323], ["Ta", "3a", 0, 0, 0.7836], ["Nb", "3a", 0, 0, 0.2802], ["Nb", "9b", 0.0021, 0.5017, 0.281], ["Nb", "9b", 0.1666, 0.8334, 0.1135], ["O", "9b", 0.0222, 0.1717, 0.2171], ["O", "9b", 0.022, 0.3508, 0.7168], ["O", "9b", 0.0225, 0.6721, 0.2174], ["O", "9b", 0.0237, 0.8515, 0.7173], ["O", "9b", 0.1494, 0.4777, 0.217], ["O", "9b", 0.1497, 0.6719, 0.7173], ["O", "9b", 0.1616, 0.0185, 0.8834], ["O", "9b", 0.1615, 0.1445, 0.3839]], "relaxed_in": "r²SCAN", "starting_structure": "an ordered model of a disordered alloy, made by putting other elements into a structure from the Materials Project or the Crystallography Open Database and relaxing it with the learned potential PET-OMat"}, "ground_state": {"method": "r²SCAN", "program": "our DFT code", "energy_above_hull_meV_per_atom": 0, "magnetic_order": "none"}, "notes_on_the_results": {"notes": ["In r²SCAN a phonon branch is imaginary or nearly so between the wave vectors that were calculated. Either the crystal is close to a distortion or the interpolation fails, and harmonic averages can't be trusted. A second run, in a wider supercell, could outlast the 20 hours that a run is given here."]}, "run_times": {"this_calculation": ["Our DFT code, r²SCAN DFPT permittivity and Born charges with their ground state (40 atoms, 3×3×3 k-mesh, further k-points of its own for the field's response): 30 s on 16 vCPUs (AMD EPYC).", "The learned potential PET-OMAD, relaxation, and quasi-harmonic phonons in supercells (40-atom unit cell): 4.7 min on 16 vCPUs (AMD EPYC).", "The learned potential PET-MAD, relaxation, and quasi-harmonic phonons in supercells (40-atom unit cell): 5.9 min on 16 vCPUs (AMD EPYC)."]}}